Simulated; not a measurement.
{"material": "amorphous Ta₃₂Zr₃₁Hf₂₅Si₁₂ oxide", "family": "amorphous high-κ oxides", "design": {"base": "Ta", "second": "Hf", "second_percent": 25, "third": "Zr", "third_percent": 31, "fourth": "Si", "fourth_percent": 12, "nitrogen": 0}, "nominal_atomic_percent": {"Hf": 7.91, "O": 68.35, "Si": 3.8, "Ta": 10.13, "Zr": 9.81}, "method": "One cell of this glass, which learned potentials quenched from the melt and DFT then relaxed. One cell's values scatter about the glass's. Springs kept the hot anions from pairing. So fast a quench leaves more disorder than a real glass has, and the composition may really crystallise or unmix. VASP then calculated the cells in r²SCAN+rVV10 at one k-point, without spin. A learned potential proposes how the ions follow a strain or a field, and directions in which it slides are pinned. That can leave one cell's modulus a fifth too high. The moduli are Voigt's averages, an upper bound. Neighbours are counted within 1.32 times the cation's usual distance to its three nearest anions, and their means are over the cations. The mean bond length averages each kind of bond's median. The formation energy is from the elements' crystals and molecules, with no correction. The electrons' responses are plain r²SCAN's. The spectrum is of independent electrons on a finer mesh, with the empty bands raised by HSE06's shift. Tauc's line is fitted where α is 30,000 to 200,000 per cm, and no gap is given where it ends well below the cells' lowest transitions. The index is at 633 nm, from ε∞ in a finite field, with that spectrum's dispersion.", "check_against_measurements": {"summary": "Against measurements on dense films and bulk glasses of oxides and oxynitrides, this method's mean error, and its root-mean-square error in a change, were: density 1% low and 5% (45 cases); Young's modulus 18% low and 21% (29 cases); index 1% high and 3% (34 cases); dielectric constant κ 3% low and 37% (76 cases); Tauc gap 13% low and 23% (31 cases, and 1 with no value). Over amorphous materials of all sorts, they were 1% high and 2% for 50 bond lengths, and 1% high and 13% for 53 coordination numbers. No formation energy or thermal conductivity was compared.", "properties": {"density": {"bar": "met", "least_change_taken_as_resolved": "12%"}, "Young's modulus": {"bar": "missed, with an error in a change of 21% (23% among films), against a bar of 11% and 64% for predicting no change", "least_change_taken_as_resolved": "26%"}, "refractive index": {"bar": "missed, with an error in a change of 4.1% among films, against a bar of 3.5% and 19% for predicting no change", "least_change_taken_as_resolved": "7%"}, "dielectric constant κ": {"bar": "missed, with an error in a change of 37% (45% among films), against a bar of 15% and 90% for predicting no change", "least_change_taken_as_resolved": "57%"}, "Tauc gap": {"bar": "missed, with an error in a change of 23%, against a bar of 9% and 39% for predicting no change", "least_change_taken_as_resolved": "26%"}, "mean bond length": {"bar": "missed, with an error in a change of 2.7% among films, against a bar of 2% and 22% for predicting no change", "least_change_taken_as_resolved": "4%"}, "mean coordination number": {"bar": "missed, with an error in a change of 13% (15% among films), against a bar of 10% and 69% for predicting no change", "least_change_taken_as_resolved": "17%"}}}, "known_limit": "In the comparison with measurements, five of nine films with much La or Zr had a calculated κ of 1.6 to 1.8 times the measured one, though two of LaLuO₃ had a third too little. So a rise in κ that comes from adding either may not be real.", "atoms_in_the_cell": {"Hf": 8, "O": 69, "Si": 4, "Ta": 10, "Zr": 10}, "density_g_per_cm3": 6.416, "youngs_modulus_gpa": 82.398, "mean_coordination": 5.625, "mean_bond_length_angstrom": 2.01, "formation_energy_ev_per_atom": -3.351, "static_dielectric_constant": 14.073, "refractive_index": 1.981, "tauc_gap_ev": 5.167, "bulk_modulus_gpa": 68.753, "shear_modulus_gpa": 31.685, "electronic_dielectric_constant": 3.8, "hse06_gap_between_levels_at_gamma_ev": 5.06, "failures": [], "structure_from_the_learned_potential": {"cubic_cell_side_angstrom": 11.153, "positions_angstrom": {"Hf": [[6.266, 0.119, 10.374], [8.137, 10.128, 8.06], [7.199, 3.132, 8.355], [3.002, 9.896, 0.522], [2.124, 8.294, 4.515], [6.813, 7.637, 10.516], [0.136, 9.691, 9.83], [5.557, 6.133, 7.467]], "O": [[10.011, 5.058, 10.476], [4.288, 3.976, 1.097], [0.72, 10.944, 7.63], [9.749, 2.474, 0.934], [8.507, 7.049, 9.775], [4.704, 9.929, 10.531], [2.149, 9.792, 9.435], [10.234, 5.211, 2.656], [0.321, 10.431, 4.913], [9.653, 7.56, 1.767], [6.776, 8.568, 1.162], [4.17, 4.888, 7.982], [8.421, 6.749, 4.019], [7.958, 1.201, 3.713], [7.069, 5.041, 8.067], [5.907, 2.751, 6.76], [9.115, 9.516, 3.608], [1.277, 6.411, 1.685], [5.752, 1.536, 8.996], [2.734, 0.687, 10.689], [4.385, 10.246, 7.764], [9.814, 9.818, 0.071], [5.147, 1.409, 0.476], [1.58, 5.419, 6.75], [7.905, 5.606, 1.691], [2.368, 6.919, 8.902], [9.99, 9.277, 8.335], [10.434, 6.105, 8.058], [1.825, 5.104, 10.551], [4.639, 4.6, 3.519], [2.263, 2.473, 1.466], [5.657, 6.676, 2.903], [3.922, 8.709, 2.061], [11.128, 7.43, 10.143], [7.057, 8.583, 6.847], [6.879, 3.394, 1.796], [10.306, 4.685, 5.765], [1.201, 8.206, 6.369], [2.559, 1.676, 4.335], [9.938, 7.879, 6.079], [7.514, 0.42, 0.807], [2.861, 2.956, 9.599], [9.146, 10.37, 6.106], [0.799, 2.886, 7.908], [3.405, 6.808, 4.327], [1.092, 9.099, 0.489], [3.575, 9.683, 4.79], [7.056, 9.459, 9.619], [5.733, 5.987, 5.496], [4.758, 1.911, 3.184], [10.303, 0.171, 2.171], [0.572, 6.609, 4.333], [8.265, 0.508, 9.418], [6.607, 11.015, 7.087], [8.975, 2.72, 7.549], [5.893, 5.939, 0.18], [5.004, 0.299, 5.422], [4.394, 7.947, 6.869], [0.047, 0.578, 10.049], [2.9, 11.019, 2.214], [1.098, 8.86, 3.019], [5.561, 10.713, 2.767], [3.278, 7.843, 10.99], [5.415, 7.364, 9.126], [3.203, 1.437, 7.439], [6.214, 8.825, 4.487], [10.552, 1.818, 5.314], [1.506, 4.4, 3.434], [7.613, 3.271, 10.278]], "Si": [[9.957, 6.39, 9.584], [0.63, 5.652, 2.984], [9.033, 6.348, 2.593], [4.809, 6.072, 4.218]], "Ta": [[5.033, 1.188, 7.174], [1.674, 6.874, 10.994], [3.521, 2.367, 0.118], [5.641, 8.812, 2.587], [10.538, 3.037, 6.648], [5.806, 4.982, 1.725], [11.017, 9.694, 6.514], [3.737, 0.328, 3.804], [0.034, 6.317, 6.279], [5.339, 9.51, 6.239]], "Zr": [[3.701, 8.549, 8.888], [9.681, 0.326, 4.094], [3.05, 3.244, 3.12], [1.793, 1.127, 8.841], [10.625, 9.274, 1.964], [8.271, 8.429, 5.056], [2.334, 4.835, 8.555], [9.487, 0.696, 0.102], [8.753, 4.035, 0.486], [6.564, 1.403, 2.348]]}}, "structure_relaxed_by_dft": {"cubic_cell_side_angstrom": 11.157, "positions_angstrom": {"Hf": [[6.279, 0.117, 10.378], [8.139, 10.122, 8.065], [7.185, 3.141, 8.352], [2.998, 9.913, 0.522], [2.101, 8.304, 4.51], [6.816, 7.653, 10.531], [0.135, 9.689, 9.818], [5.601, 6.178, 7.474]], "O": [[9.994, 5.063, 10.484], [4.313, 3.967, 1.077], [0.704, 10.917, 7.658], [9.755, 2.471, 0.937], [8.499, 7.064, 9.765], [4.701, 9.948, 10.527], [2.152, 9.82, 9.438], [10.239, 5.212, 2.667], [0.332, 10.405, 4.914], [9.648, 7.552, 1.767], [6.786, 8.607, 1.164], [4.21, 4.931, 8.0], [8.416, 6.749, 4.026], [7.959, 1.184, 3.723], [7.095, 5.057, 8.07], [5.907, 2.752, 6.754], [9.128, 9.509, 3.605], [1.263, 6.426, 1.675], [5.749, 1.529, 8.994], [2.732, 0.693, 10.699], [4.374, 10.261, 7.77], [9.818, 9.814, 0.058], [5.156, 1.398, 0.474], [1.588, 5.401, 6.765], [7.897, 5.597, 1.701], [2.349, 6.94, 8.918], [9.981, 9.262, 8.333], [10.435, 6.109, 8.062], [1.84, 5.106, 10.558], [4.65, 4.616, 3.503], [2.277, 2.47, 1.476], [5.661, 6.707, 2.905], [3.926, 8.718, 2.053], [11.119, 7.439, 10.145], [7.049, 8.557, 6.862], [6.884, 3.388, 1.796], [10.317, 4.684, 5.758], [1.202, 8.192, 6.382], [2.567, 1.666, 4.347], [9.95, 7.873, 6.066], [7.52, 0.409, 0.807], [2.884, 2.962, 9.594], [9.139, 10.352, 6.108], [0.778, 2.856, 7.929], [3.408, 6.832, 4.319], [1.095, 9.112, 0.469], [3.584, 9.672, 4.795], [7.052, 9.462, 9.622], [5.731, 6.009, 5.496], [4.758, 1.91, 3.181], [10.31, 0.161, 2.169], [0.588, 6.619, 4.333], [8.26, 0.498, 9.411], [6.598, 10.989, 7.087], [8.964, 2.732, 7.557], [5.887, 5.972, 0.195], [5.008, 0.294, 5.425], [4.386, 7.956, 6.887], [0.04, 0.572, 10.053], [2.901, 11.032, 2.213], [1.104, 8.874, 2.994], [5.554, 10.722, 2.774], [3.285, 7.87, 10.987], [5.424, 7.385, 9.138], [3.193, 1.439, 7.432], [6.224, 8.846, 4.496], [10.539, 1.794, 5.333], [1.523, 4.412, 3.424], [7.611, 3.254, 10.281]], "Si": [[9.949, 6.394, 9.587], [0.635, 5.66, 2.978], [9.03, 6.34, 2.599], [4.809, 6.087, 4.213]], "Ta": [[5.024, 1.186, 7.178], [1.677, 6.89, 10.982], [3.536, 2.369, 0.114], [5.643, 8.814, 2.592], [10.535, 3.033, 6.657], [5.812, 4.984, 1.732], [11.016, 9.672, 6.521], [3.747, 0.312, 3.805], [0.039, 6.308, 6.287], [5.339, 9.513, 6.246]], "Zr": [[3.705, 8.57, 8.901], [9.691, 0.324, 4.093], [3.05, 3.229, 3.132], [1.786, 1.122, 8.847], [10.627, 9.267, 1.947], [8.274, 8.43, 5.059], [2.369, 4.842, 8.568], [9.498, 0.692, 0.105], [8.744, 4.024, 0.49], [6.57, 1.4, 2.348]]}}, "run_times": ["melt and quench on the learned potential PET-MAD-S 1.6 (with VASP's single points, to correct its pressure), 6 runs (98 to 101 atoms): 6,723 to 8,337 s each on 4 vCPUs (AMD EPYC).", "r²SCAN+rVV10 relaxation in VASP, 6 runs (98 to 101 atoms): 375 to 1,309 s each on 16 vCPUs (AMD EPYC, Intel Xeon).", "r²SCAN response to a field in VASP, 4 runs (98 to 101 atoms): 1,952 to 2,870 s each on 16 vCPUs (AMD EPYC).", "r²SCAN+rVV10 force constants in VASP, 4 runs (98 to 101 atoms): 676 to 858 s each on 16 vCPUs (AMD EPYC, Intel Xeon).", "r²SCAN+rVV10 elastic constants in VASP, 6 runs (98 to 101 atoms): 1,033 to 1,793 s each on 16 vCPUs (AMD EPYC, Intel Xeon).", "HSE06 levels in VASP, 4 runs (98 to 101 atoms): 238 to 367 s each on 16 vCPUs (AMD EPYC, Intel Xeon).", "r²SCAN optical spectrum in VASP, 4 runs (98 to 101 atoms): 762 to 871 s each on 16 vCPUs (AMD EPYC)."]}